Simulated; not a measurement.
{"formula": "Mn5Si3O12", "space_group": "Ia-3d", "property": "relaxed structure and ground state", "method": {"name": "rev-vdW-DF2", "program": "VASP 6.6.1", "in_general": "The crystal is relaxed with density functional theory in VASP, a plane-wave PAW code, using rev-vdW-DF2, a nonlocal van der Waals functional, with spin. DFT starts from a learned potential's guess (PET-MAD or PET-OMat) where that lies near the starting structure, and from the starting structure too where the guess goes far. A few collinear magnetic orders are tried wherever a moment survives, and the relaxation keeps the starting symmetry unless such an order lowers it. All this is at 0 K, for perfectly ordered crystals, without zero-point energy, spin–orbit coupling or a Hubbard U. VASP gives the energies, forces and stresses, and our own optimiser moves the atoms and the cell, with the stress corrected for the finite cutoff.", "caveats": ["This functional's exchange is a GGA's, which makes a magnetic insulator's gap far too narrow, or closes it. In our test rev-vdW-DF2 gave NiCl₂ 1.0 eV, where HSE06 gave 4.2.", "The ground state's runs didn't search the filling of the open d or f shell, so a state of lower energy, perhaps with a gap, may have been missed."]}, "notes": ["This functional's exchange is a GGA's, which makes a magnetic insulator's gap far too narrow, or closes it. In our test rev-vdW-DF2 gave NiCl₂ 1.0 eV, where HSE06 gave 4.2."], "values": {"volume_Å3_per_atom": 10.33, "density_g_per_cm3": 4.43, "formation_energy_eV_per_atom": -2.126, "band_gap_eV": 0.0, "magnetic_order": "ferrimagnetic", "net_spin_moment_μB_per_formula_unit": 3.0, "largest_atomic_spin_moment_μB": 4.25}, "structure": {"cell": {"a": 11.825}, "sites": [["Mn", "16a", 0, 0, 0], ["Mn", "24c", 0.125, 0, 0.25], ["Si", "24d", 0.375, 0, 0.25], ["O", "96h", 0.0351, 0.0533, 0.6567]], "relaxed_in": "rev-vdW-DF2", "starting_structure": "a measured one from the Crystallography Open Database", "before_relaxation": {"space_group": "Ia-3d", "cell": {"a": 11.801}, "sites": [["Mn", "16a", 0, 0, 0], ["Mn", "24c", 0.125, 0, 0.25], ["Si", "24d", 0.375, 0, 0.25], ["O", "96h", 0.0362, 0.0516, 0.6569]]}}, "measured": ["Measured at 298 K: a = 11.801 Å (Arlt et al., Physics and Chemistry of Minerals, 1998; COD 9006585). That crystal was made under high pressure. The relaxed volume is 0.6% larger. In the measured cell, the relaxed fractional coordinates put every atom within 0.03 Å of its measured place."], "notes_on_the_results": {"notes": ["Relaxed Mn₅Si₃O₁₂: space group Ia-3d, 80 atoms in the primitive cell, 10.33 Å³ per atom, 4.43 g/cm³", "Neighbours: Mn1 has 6 O at 2.00 Å [MnO₆ octahedron]. Mn2 has 8 O (4 at 2.28 and 4 at 2.39 Å). Si has 4 O at 1.66 Å [SiO₄ tetrahedron, angles 100 to 114°]. O has 1 Si at 1.66 Å and 3 Mn (1 at 2.00, 1 at 2.28 and 1 at 2.39 Å). The shortest Mn–Si distance is 2.96 Å, Mn–Mn 3.31 Å and Si–Si 3.62 Å.", "Formation energy: −2.126 eV per atom, from antiferromagnetic γ-Mn (space group I4/mmm, not its usual form), Si (space group Fd-3m) and O₂ molecules.", "Magnetism: undecided, since a doubled cell would be over our limit of 80 atoms, and so no order that alternates from cell to cell was tried. The results here are for the lowest order that was found without doubling the cell, which is ferrimagnetic, with a net moment of 3.00 μB per formula unit (μ₀M = 0.169 T). Spins are opposed in 2/3 of the Mn1–Mn2 pairs at 3.31 Å and in 2/3 of the Mn2–Mn2 pairs at 3.62 Å. The moments within atomic spheres, whose radii are about 0.4 of each atom's shortest bond and so grow with it, are Mn1 3.30; Mn2 4.25 and −4.25 μB.", "This is the lowest state found from 14 collinear starts. On the structure relaxed from parallel spins, rougher runs with fewer k-points give the states these energies in meV per Mn, by the share of pairs that are opposed: this order (2/3 of Mn1–Mn2 at 3.31 Å and 2/3 of Mn2–Mn2 at 3.63 Å), −15.9; 1/3 of Mn1–Mn2 at 3.31 Å and 2/3 of Mn2–Mn2 at 3.63 Å, −11.9; all of Mn1–Mn2 at 3.31 Å and none of Mn2–Mn2 at 3.63 Å, −11.5; parallel, 0. With each relaxed and with the full k-points, this state lies 15.9 meV per Mn below parallel spins. The list leaves out further states, from +16.1 up.", "Band gap (rev-vdW-DF2): none, or under 0.05 eV. Its Fermi level lies about 0.3 eV above a gap of about 0.5 eV, with 8 electrons between them for every 80 atoms, and about 0.3 eV below a gap of about 0.6 eV, with 8 holes between them for every 80 atoms. The density of states at the Fermi level, averaged over about 0.1 eV, is 0.40 per eV per atom. Its spin polarisation is 100%, in favour of the majority spin. It is a half-metal: the minority spin has a gap of 1.63 eV, with the Fermi level 0.80 eV above the gap's lower edge."]}, "run_times": {"this_calculation": ["The learned potential PET-OMat, first guess at the structure, which DFT may not use (80 atoms): 8 s on 4 vCPUs (Intel Xeon).", "VASP, rev-vdW-DF2 single point, 19 runs (80 atoms, spin-polarised): from 11 min (2×2×2 k-mesh, light settings) to 2.6 h (4×4×4 k-mesh) on 32 vCPUs, summing to 10 h.", "The learned potential PET-OMat, finite-difference Hessian to precondition DFT's relaxation, 3 runs (80 atoms): 10 to 19 s each on 4 vCPUs (Intel Xeon), summing to 43 s.", "VASP, rev-vdW-DF2 relaxation, 2 runs (80 atoms, 3×3×3 k-mesh, spin-polarised, 3 steps): 43 to 86 min each on 32 vCPUs (AMD EPYC).", "VASP, rev-vdW-DF2 relaxation, unfinished (80 atoms, 3×3×3 k-mesh, spin-polarised): 10 h on 32 vCPUs (AMD EPYC).", "VASP, rev-vdW-DF2 single point with band energies (80 atoms, 4×4×4 k-mesh, bands at 56 k-points, spin-polarised): 3.7 h on 32 vCPUs (AMD EPYC).", "Together these used 836 vCPU-hours."]}}